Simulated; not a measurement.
{"formula": "Cs2Cu2TiSe4", "space_group": "P4_2/mcm", "property": "dielectric response", "method": {"name": "r²SCAN perturbation theory for the field, and r²SCAN+rVV10 finite displacements for the vibrations, at 0 K", "program": "dft", "known_error": "In our tests against measurements, in r²SCAN, electronic permittivities over 5, in transition metals' compounds, were typically 16% too high (12 crystals), and static ones under 20 in those compounds were 13% off (10, mostly measured at room temperature)."}, "notes": ["Our six compounds of Cu had electronic permittivities 15 to 38% too high.", "The indices and the reflectance, at normal incidence, hold well below the gap and above the vibrations, and the polarisability is by Clausius and Mossotti's relation. A single permittivity is a mean over directions, and the single index and the reflectance follow from the mean electronic permittivity. The principal indices are listed lowest first, and the birefringence is their spread.", "Tensors have x along a and y in the plane of a and b, and a Born tensor is that of the atom at its site's listed position, with a row for each direction of the field.", "The listed frequencies are harmonic, at Γ and transverse, with each degenerate set given once. Stability away from Γ wasn't calculated.", "The remaining notes are on the crystal's structure and ground state.", "r²SCAN+rVV10 puts Cu's and Ag's filled d levels too high, so such a compound's gap is typically 0.6 to 1.1 eV too narrow, and can close."], "values": {"static_permittivity": 7.99, "electronic_permittivity": 5.61, "ionic_permittivity": 2.37, "refractive_index": 2.37, "principal_refractive_indices": [2.168, 2.464, 2.464], "birefringence": 0.296, "reflectance_below_the_gap": 0.165, "electronic_polarisability_Å3_per_formula_unit": 35.0, "static_permittivity_tensor": [[8.18, 0, 0], [0, 8.18, 0], [0, 0, 7.6]], "electronic_permittivity_tensor": [[6.07, 0, 0], [0, 6.07, 0], [0, 0, 4.7]], "born_charges_e": [{"site": "Cs", "mean": 1.46, "tensor": [[1.24, 0, 0], [0, 1.24, 0], [0, 0, 1.9]]}, {"site": "Cu", "mean": 0.41, "tensor": [[0.63, 0, 0], [0, 0.33, 0], [0, 0, 0.27]]}, {"site": "Ti", "mean": 1.95, "tensor": [[2.36, 0, 0], [0, 2.36, 0], [0, 0, 1.12]]}, {"site": "Se", "mean": -1.42, "tensor": [[-1.45, -0.32, -0.84], [-0.32, -1.45, -0.84], [-0.42, -0.42, -1.36]]}], "infrared_active_frequencies_cm-1": [50, 67, 80, 83, 107, 133, 147, 150, 177, 338, 347], "permittivity_that_each_adds": [0.02, 0.88, 0.77, 0.01, 0.09, 0.1, 0.06, 0.06, 0.09, 0.05, 0.25], "other_optical_frequencies_cm-1": [40, 57, 60, 62, 68, 73, 74, 76, 80, 80, 85, 108, 132, 132, 133, 145, 152, 166, 166, 173, 173, 177, 228, 228, 344, 344], "highest_polar_longitudinal_frequency_cm-1": 358}, "structure": {"cell": {"a": 5.815, "c": 14.292}, "sites": [["Cs", "4i", 0.2592, 0.2592, 0], ["Cu", "4e", 0, 0.5, 0.25], ["Ti", "2b", 0, 0, 0.25], ["Se", "8o", 0.242, 0.242, 0.3439]], "relaxed_in": "r²SCAN+rVV10", "starting_structure": "a measured one from the Crystallography Open Database"}, "ground_state": {"method": "r²SCAN+rVV10", "program": "dft", "energy_above_hull_meV_per_atom": 0, "magnetic_order": "none"}, "notes_on_the_results": {"notes": ["Of the 2.37 that the ions add to the mean permittivity, 0.88 comes from the vibration at 67 cm⁻¹ (kinetic energy 65% Cs, 17% Se and 16% Cu), 0.77 from that at 80 cm⁻¹ (60% Cs, 25% Se and 15% Cu) and 0.25 from that at 347 cm⁻¹ (75% Ti and 23% Se). The polar vibrations' mean frequency, weighted by what each adds and taken over inverse squares, is 83 cm⁻¹.", "The lowest optical vibration's kinetic energy is 57% Se and 30% Cu, and the highest one's 75% Ti and 23% Se.", "The structure's symmetry forbids piezoelectricity."]}, "run_times": {"this_property": ["r²SCAN+rVV10 finite-difference Γ-point phonons with their ground state (18 atoms, 32 k-points): 46 s on 16 vCPUs (AMD EPYC).", "r²SCAN DFPT permittivity and Born charges with their ground state (18 atoms, 32 k-points, further k-points of its own for the field's response): 49 s on 16 vCPUs (AMD EPYC).", "Together these used 25 vCPU-minutes."]}}